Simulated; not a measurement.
{"formula": "Zr2TiPt4Sb4", "space_group": "I-42m", "property": "refractive index and optical absorption", "method": {"name": "r²SCAN by independent particles, moved to HSE06's gap, without excitons, local fields, phonons or spin–orbit coupling", "program": "dft", "known_error": "In our tests on 54 crystals with direct gaps over 1.2 eV, it missed the refractive index measured below the gap by 3% on average, while Abbe numbers were about a quarter too high, and absorption near the edge was often only half the measured."}, "notes": ["If p, d or f levels of Pt and Sb form a band edge, spin–orbit coupling mixes them, which can brighten a weak or forbidden transition, though not one that parity forbids.", "The onsets share the error of HSE06's gap. In our tests on nine compounds of Pd, Pt or Ir without moments, none an oxide, fluoride or chloride, HSE06 missed the measured gap by 0.3 eV on average, either way."], "caution": "Some of these results are doubtful; see the notes after them.", "values": {"refractive_index_at_long_wavelengths": 3.89, "electronic_permittivity": 15.1, "refractive_index_at_589_nm": 5.45, "refractive_index_at_589_nm_by_polarisation": {"across c": 5.55, "along c": 5.25}, "birefringence_at_long_wavelengths": 0.069, "birefringence_at_589_nm": 0.304, "abbe_number": null, "onset_of_direct_absorption_at_1_per_μm_eV": 1.98, "onset_above_band_gap_eV": 0.88, "onset_of_direct_absorption_at_10_per_μm_eV": 2.15, "direct_absorption_at_589_nm_per_μm": 6.9, "efficiency_of_an_ideal_solar_cell_0.5_μm_thick_by_direct_absorption_percent": 11.4}, "structure": {"cell": {"a": 6.315, "c": 12.45}, "sites": [["Zr", "4d", 0, 0.5, 0.25], ["Ti", "2a", 0, 0, 0], ["Pt", "8i", 0.2294, 0.2294, 0.127], ["Sb", "4c", 0, 0.5, 0], ["Sb", "4e", 0, 0, 0.2682]], "relaxed_in": "r²SCAN", "starting_structure": "a calculated one from the Open Quantum Materials Database"}, "ground_state": {"method": "r²SCAN", "program": "dft", "energy_above_hull_meV_per_atom": 4, "magnetic_order": "none"}, "notes_on_the_results": {"notes": ["Every transition is moved up by 0.41 eV, which makes the least direct gap 1.72 eV, as in HSE06. The band gap in HSE06 is 1.10 eV, and without phonons nothing is absorbed between the two.", "The transition across r²SCAN's least direct gap, at Γ, is forbidden or nearly so: its Kane energy 2|p|²/m is under 0.01 eV. The first transition at that point whose mean Kane energy is 1 eV or more lies 0.98 eV higher.", "The polarisations' onsets lie close together: their spread, from where one reaches 1 per μm to where all do, is 0.02 eV.", "Up to 9 eV, the mean ε₂, smoothed, has peaks of 28 at 2.8 eV and 11 at 5.9 eV.", "Light of 589 nm lies above the direct gap, so the index there is the real part of a complex one, which we haven't tested and which can change fast with the wavelength. The mean index rises by 0.7107 from 656 to 486 nm, for an Abbe number of 6.3, which doesn't count, since the crystal absorbs at or near those wavelengths.", "Sunlight (AM1.5G) offers 44.2 mA/cm² above the band gap of 1.10 eV, of which a film 500 nm thick on a mirror, with no reflection at its front, absorbs 15.9 by direct transitions. With only the radiative loss of a perfect absorber with that gap, a film's efficiency would be 11.4%. With so indirect a gap a real film also absorbs with a phonon's help, as silicon does, and could be far more efficient.", "Spin–orbit coupling, which is left out, narrows the least direct gap by 0.11 eV, and may move the onsets by as much.", "The remaining notes are on the crystal's structure and ground state.", "Without spin–orbit coupling, a narrow gap in r²SCAN of a compound of Sb, Te, Hg or Tl can be too wide as well as too narrow."]}, "run_times": {"this_property": ["HSE06 single point with band energies (11 atoms, 75 k-points, bands at 5 k-points): 79 s on 16 vCPUs (AMD EPYC).", "r²SCAN single point with independent-particle optics, 2 runs (11 atoms, 75 k-points): 27 s (1 k-point for the optics, 52 empty bands) and 4.8 min (82 empty bands) on 4 vCPUs (AMD EPYC).", "Together these used 42 vCPU-minutes."]}}